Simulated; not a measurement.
{"property": "XPS core-level shifts at a defect", "host": "monoclinic HfO₂", "formula": "HfO2", "space_group": "P2_1/c", "defect": "In on a site of Hf next to an interstitial Li", "symbol": "In_Hf–Li_i(0)", "charge": 0, "series": ["Core-level shifts of Li in monoclinic HfO₂", "Core-level shifts of In in monoclinic HfO₂", "Core-level shifts of the host's atoms around a guest on a site of Hf next to an interstitial Li in monoclinic HfO₂"], "method": "Every value is calculated by DFT, and not measured, in the plane-wave PAW program VASP 6.6.1. The cell has 144 sites, on a lattice from r²SCAN in our DFT code, with one mean-value k-point, a cutoff of 410 eV and the PAW files Hf_sv_GW, In_d, Li_GW and O. The start is the lowest state of this charge in an earlier search of many sites, shapes and spins, in r²SCAN and HSE06. Its relaxation is in the meta-GGA r²SCAN, as a closed shell. That state's bonds, charges and core levels are used to choose at most three atoms, within 5.5 Å of the defect. On that structure, r²SCAN, the screened hybrid HSE06 and the GGA PBEsol give each one's binding energy as the difference of two total energies (ΔSCF), without and with a whole core hole. Its electron leaves the cell, the valence electrons relax, and the atoms and the other core electrons are held. The hole has no spin, and there is no spin–orbit coupling. Such an energy holds a constant of the PAW file, so only its shift is given, from a reference in the same supercell. Our own code aligns each cell with the perfect one by its far atoms' core levels, and takes out the potential of a charged defect's images, as Kumagai and Oba's point charges (Phys. Rev. B 89, 195205) in the crystal's calculated static permittivity. Bader charges are from critic2, with the smooth valence density summed in the whole density's basins, so they can differ from all-electron ones. The warm-ups start from neutral atoms' density, which in a charged cell draws a harmless warning from VASP's mixer (BRMIX).", "definitions": "A positive shift is to a higher binding energy. It's that between two peaks of one sample, with one Fermi level, in the limit of few defects. A defect that moves the Fermi level also moves all the peaks together, which isn't counted. A charged defect's own potential is counted, with no screening by free carriers or by a nearby defect of the other sign. The initial-state part is from the Kohn–Sham core level in the ground state, and the screening part is the rest, which is negative where the electrons screen the hole better than at the reference. The final state is the one that an SCF with a closed shell reached, and there are no satellites, widths or intensities. Few atoms lie beside a dilute defect, so a shift doesn't show that its peak could be seen. A small v is a vacancy.", "lab_check": "This method missed its lab check, whose mark was a mean miss of 25%. On 36 shifts of a host's atom with one or two known bonds changed, r²SCAN's mean miss was 0.63 eV, or 56% of the measured shifts' mean size (59% in HSE06 and 52% in PBEsol). Of the 34 that were measured at 0.3 eV or more, it gave 33 the right sign and 1 almost no shift, but it gave the smaller shift of Si–H in silicon the wrong sign. All are lines of O, C, Si, Ge or As, so no metal's line was checked, and none was measured at a lone defect in a bulk crystal. They are of the same bond at a surface, at an interface or in a film, where its strain, screening and charge differ. Our shift was too large in 13 of the 14 where our defect was charged (mostly O–H), and too small in 15 of the 22 where it was neutral. On 6 shifts between two forms of a guest, mostly in heavily doped or implanted samples, r²SCAN's mean miss was 2.55 eV (89%), with every sign right. Most of that miss is from two shifts in SiO₂ between forms of opposite charge, which it made about 2.5 times too large.", "known_error": "In our tests in r²SCAN, a cell about twice as large moved 35 shifts at 16 charged defects by a mean 0.02 eV (1.5% of their mean size) and at most 0.08, and 12 shifts at 6 neutral ones by a mean 0.04 eV (6%) and at most 0.15, at a deep defect in silicon. A cutoff of 600 eV with harder PAW files for the light elements moved 20 shifts by a mean 0.01 eV (0.7%). Like atoms' core levels in the perfect cells differ by up to 0.04 eV, and mostly by under 0.01, so a shift of under 0.1 eV means little. Searching 61 defects again, with three times the random moves, found a lower state at 7 of their 183 stable charges (4%).", "lines": [{"line": "Li 1s", "atom": "Li1", "which": "the defect's own Li", "neighbours_in_r²SCAN": "5 O at 1.86 to 2.11 Å, 1 In at 2.36 Å and 1 Hf at 2.62 Å", "Bader_charge_in_r²SCAN_e": 0.83, "against": "the line of Li_Hf(-3) in the same crystal", "shift_eV": {"r²SCAN": 1.01, "HSE06": 0.97, "PBEsol": 0.86}, "agreement_between_methods": "The three methods agree on the sign. They span 0.15 eV, or 16% of their mean size.", "parts_in_r²SCAN_eV": {"initial_state": 1.66, "screening": -0.65}, "alignment_and_images_included_in_r²SCAN_eV": 0.73, "reference_sites_in_r²SCAN": [{"neighbours": "6 O at 1.94 to 2.52 Å", "Bader_charge_e": 0.89}]}, {"line": "In 3d", "atom": "In2", "which": "the defect's own In", "neighbours_in_r²SCAN": "7 O at 2.14 to 2.44 Å and 1 Li at 2.36 Å", "Bader_charge_in_r²SCAN_e": 1.97, "against": "the line of In_Hf(-1) in the same crystal", "shift_eV": {"r²SCAN": 0.33, "HSE06": 0.34, "PBEsol": 0.32}, "agreement_between_methods": "The three methods agree on the sign. They span 0.02 eV, or 6% of their mean size.", "parts_in_r²SCAN_eV": {"initial_state": 0.39, "screening": -0.06}, "alignment_and_images_included_in_r²SCAN_eV": 0.19, "reference_sites_in_r²SCAN": [{"neighbours": "7 O at 2.10 to 2.39 Å", "Bader_charge_e": 2.01}]}, {"line": "O 1s", "atom": "O6", "which": "the O whose bonds the defect changes most, or one of several such, which is on or near a site of its own, 2.1 Å from the nearest part of the defect", "neighbours_in_r²SCAN": "2 Hf at 2.04 to 2.12 Å, 1 Li at 2.09 Å and 1 In at 2.17 Å", "Bader_charge_in_r²SCAN_e": -1.32, "against": "the line of O on the same kind of site in the perfect crystal", "shift_eV": {"r²SCAN": -0.18, "HSE06": -0.18, "PBEsol": -0.18}, "shift_from_the_mean_line_of_all_its_sites_eV": {"r²SCAN": -0.42, "HSE06": -0.44, "PBEsol": -0.41}, "agreement_between_methods": "The three methods agree on the sign. They span 0.00 eV, or 0% of their mean size.", "parts_in_r²SCAN_eV": {"initial_state": -0.12, "screening": -0.06}, "alignment_and_images_included_in_r²SCAN_eV": 0.02, "reference_sites_in_r²SCAN": [{"share": 0.5, "neighbours": "4 Hf at 2.14 to 2.25 Å", "Bader_charge_e": -1.35, "shift_from_the_mean_eV": 0.24}, {"is_this_atom's": true, "share": 0.5, "neighbours": "3 Hf at 2.04 to 2.14 Å", "Bader_charge_e": -1.29, "shift_from_the_mean_eV": -0.24}]}], "structure_in_r²SCAN": {"shape": "One Li lies between the sites, with 5 O at 1.86 to 2.11 Å, 1 In at 2.36 Å and 1 Hf at 2.62 Å. One In lies on a 7-fold site of Hf, with 7 O at 2.14 to 2.44 Å and 1 Li at 2.36 Å. Those two atoms are 2.36 Å apart.", "largest_force_eV_per_Å": 0.03, "triplet_above_the_closed_shell_at_this_structure_and_k_point_eV": 4.69, "nearest_and_most_shifted_atoms": {"columns": "atom, x, y and z (Å from the defect's middle), Bader charge (e), and initial-state shift (eV; Hf 4f, In 3d, Li 1s and O 1s) from its own site in the perfect crystal, or for one of the defect's own atoms from its reference", "rows": ["Li1 -0.681 -0.224 0.940 +0.83 +1.66", "In2 0.681 0.224 -0.940 +1.97 +0.39", "O3 -1.593 -1.698 1.609 -1.35 +0.17", "O4 -1.033 0.792 2.538 -1.34 +0.11", "O5 -1.213 -0.844 -0.973 -1.32 -0.10", "O6 -0.609 1.663 0.039 -1.32 -0.12", "O7 1.166 -1.220 0.704 -1.37 +0.01", "O8 2.249 1.395 -1.810 -1.34 -0.10", "O9 -0.196 0.899 -2.773 -1.29 -0.13", "O10 1.717 -1.383 -1.986 -1.33 +0.04", "O11 1.782 1.320 0.946 -1.34 -0.33", "Hf12 -2.875 -0.228 2.378 +2.62 +0.10", "Hf13 0.167 2.384 1.874 +2.64 -0.03", "Hf14 0.147 -2.841 1.889 +2.64 +0.04", "O15 0.774 -1.345 3.290 -1.36 +0.00", "Hf16 -2.347 -2.385 -0.306 +2.64 -0.02", "O17 -3.849 1.322 3.529 -1.35 +0.15", "O18 -4.376 -1.359 3.318 -1.35 +0.11"]}, "references": {"In_Hf(-1)": "One In lies on a 7-fold site of Hf, with 7 O at 2.10 to 2.39 Å.", "Li_Hf(-3)": "One Li lies on a 7-fold site of Hf, with 6 O at 1.94 to 2.52 Å."}, "primitive_cell_Å": ["5.1136 0.0000 -0.0068", "0.0000 5.1816 0.0000", "-0.8647 0.0000 5.2237"], "supercell_matrix": [[-1, 2, -1], [1, 2, 1], [2, -1, -1]], "nearest_image_Å": 12.4}, "run_times": ["r²SCAN relaxation in VASP, with core levels and a triplet's single point, 3 runs (144 to 145 atoms): 683 to 2,691 s each on 16 vCPUs (AMD EPYC).", "r²SCAN relaxation of the perfect cell in VASP, with core levels and Bader charges (144 atoms): 341 s on 16 vCPUs (AMD EPYC).", "r²SCAN single point in VASP, and its Bader charges in critic2, 4 runs (144 to 145 atoms): 232 to 371 s each on 16 vCPUs (AMD EPYC, Intel Xeon).", "r²SCAN single points without a core hole and with each, in VASP, from a semilocal warm-up, 4 runs (144 to 145 atoms): 608 to 967 s each on 16 vCPUs (AMD EPYC, Intel Xeon).", "HSE06 single point without a core hole, in VASP, from a semilocal warm-up, 4 runs (144 to 145 atoms): 1,096 to 1,879 s each on 16 vCPUs (AMD EPYC, Intel Xeon).", "HSE06 single point with a core hole, in VASP, from a semilocal warm-up, 7 runs (144 to 145 atoms): 1,099 to 1,891 s each on 16 vCPUs (AMD EPYC, Intel Xeon).", "PBEsol single points without a core hole and with each, in VASP, from a semilocal warm-up, 4 runs (144 to 145 atoms): 286 to 786 s each on 16 vCPUs (AMD EPYC).", "PBEsol single point without a core hole, in VASP, from a semilocal warm-up (144 atoms): 222 s on 16 vCPUs (AMD EPYC)."]}